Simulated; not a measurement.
{"formula": "Pd8Sb2S", "space_group": "C2/m", "property": "Mössbauer parameters", "of": {"nucleus": "121Sb"}, "method": {"name": "r²SCAN", "program": "dft", "known_error": "In our tests its isomer shifts missed 16 measured ones by 0.5 mm/s on average, and its quadrupole couplings missed 83 measured ones of various elements, three of them Sb's, by 10% in the median."}, "notes": ["The parameters are for atoms at rest. Velocities are for the γ ray of 37.13 keV. The coupling is eQVzz, for the ground level's tabulated quadrupole moment Q of −543 mb (Stone, IAEA, INDC(NDS)-0833, 2021).", "The isomer shift is against InSb, from the density at the nucleus by a straight line that is fitted to the measured shifts of 16 sites. In our tests that line put InSb itself at +0.47 mm/s, and not at zero. How well it ranks similar crystals hasn't been tested.", "Spin–orbit coupling is left out, which can move the gradients at and beside Sb. In our tests it moved some heavy elements' by next to nothing, and Bi's in Bi₂Se₃ by over half."], "caution": "The crystal's structure or ground state is in some doubt; see the notes after the results.", "values": {"sites": {"Sb": {"isomer_shift_mm_per_s": 1.74, "quadrupole_coupling_mm_per_s": -1.81, "Vzz_1e21_V_per_m2": 4.13, "asymmetry": 0.0, "Vzz_axis": "at 49° to its shortest bond (to Pd)"}}}, "structure": {"cell": {"a": 14.618, "b": 4.428, "c": 5.929, "beta": 110.95}, "sites": [["Pd", "4i", 0.1037, 0, 0.4087], ["Pd", "4i", 0.1517, 0, 0.9342], ["Pd", "4i", 0.3022, 0, 0.7404], ["Pd", "4i", 0.4851, 0, 0.2228], ["Sb", "4i", 0.3239, 0, 0.3176], ["S", "2a", 0, 0, 0]], "relaxed_in": "r²SCAN", "starting_structure": "a guess, made by putting other elements into a known structure and scaling its cell"}, "ground_state": {"method": "r²SCAN", "program": "dft", "energy_above_hull_meV_per_atom": 72, "magnetic_order": "none"}, "notes_on_the_results": {"notes": ["By Löwdin's projections, Sb's valence shell holds 1.54 s and 3.30 p electrons, of which the p orbital along the axis of Vzz holds 1.09 electrons, and the two across it 1.11 each on average. These counts move charge from anions to cations, so they compare only between sites with like neighbours, and to about 0.03 electron. In our tests an imbalance of under 0.2 electron followed the gradient poorly. In a few test crystals an s electron was worth about −19 mm/s of shift, and a p electron +1.", "The remaining notes are on the crystal's structure and ground state.", "The crystal's relaxation moved far from the starting structure."]}, "run_times": {"this_property": ["r²SCAN single point with electric field gradients, 2 runs (11 atoms): 13 s (540 k-points) and 24 s (1,125 k-points) on 16 vCPUs (AMD EPYC).", "r²SCAN single point (11 atoms, 540 k-points): 22 s on 16 vCPUs (AMD EPYC).", "Together these used 16 vCPU-minutes."]}}